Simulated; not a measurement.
{"formula": "Sc2Cr4Ge5", "space_group": "Ibam", "property": "Bader charges", "method": {"name": "r²SCAN, with Bader's analysis of the density", "program": "our DFT code", "known_error": "In our tests on over 100 crystals, our DFT code's and VASP's mean charges of an element differed by 0.01 e in the median, and by about 0.3 e at most, in perchlorates, where our DFT code's match a calculation with all the electrons."}, "notes": ["Sites are numbered by element in the order of the structure's list, and are given only where an element's atoms differ by 0.05 e or more.", "A Bader charge is not an oxidation state: in a salt it's usually smaller, and in an alloy it also counts how the atoms share the space.", "Our own script averages the atoms' charges, and gives any maximum of the density on a bond between two like atoms of a non-metal or metalloid to those atoms.", "Electrons between the atoms, as in an electride, count as an atom's unless the density has a maximum there.", "The remaining notes are on the crystal's structure and ground state.", "r²SCAN puts the magnetic metals Cr, Fe and Co too low in energy beside many of their compounds, so one that has been made can seem unstable, most of all where that element is among its competing phases.", "r²SCAN can give a metal moments that are too large, or that the real one lacks, and can choose the wrong order.", "r²SCAN's large moments on Cr made several metals' volumes over 5% too large in our tests."], "caution": "The crystal's structure or ground state is in some doubt; see the notes after the results.", "structure": {"cell": {"a": 7.904, "b": 16.757, "c": 5.27}, "sites": [["Sc", "8j", 0.1202, 0.1418, 0], ["Cr", "8g", 0, 0.3055, 0.25], ["Cr", "8j", 0.2477, 0.4387, 0], ["Ge", "4a", 0, 0, 0.25], ["Ge", "8j", 0.081, 0.5663, 0], ["Ge", "8j", 0.1991, 0.7923, 0]], "relaxed_in": "r²SCAN", "starting_structure": "a guess, made by putting other elements into another crystal's structure, and relaxing or resizing it with learned potentials"}, "values": {"mean_charges_e": {"Sc": 1.49, "Cr": 0.6, "Ge": -1.08}, "charges_of_unlike_sites_e": {"Cr1": 0.57, "Cr2": 0.64, "Ge1": -1.14, "Ge2": -0.81, "Ge3": -1.31}, "mean_basin_volumes_Å3": {"Sc": 11.0, "Cr": 12.4, "Ge": 20.6}}, "ground_state": {"method": "r²SCAN", "program": "our DFT code", "energy_above_hull_meV_per_atom": 8, "magnetic_order": "antiferromagnetic"}, "notes_on_the_results": {"notes": ["The remaining notes are on the crystal's structure and ground state.", "In its magnetic order, a distortion strains the crystal by up to 0.8% and shifts atoms by up to 0.05 Å, which is averaged out in the structure that is given."]}, "run_times": {"this_property": ["Our DFT code, r²SCAN single point with Bader charges (44 atoms, 140 k-points, spin-polarised): 10 min on 16 vCPUs (Intel Xeon)."]}}